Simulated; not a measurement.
{"formula": "Ti5Ir4Pd", "space_group": "P4/mmm", "property": "Bader charges", "method": {"name": "r²SCAN, with Bader's analysis of the density", "program": "our DFT code", "known_error": "In our tests on over 100 crystals, our DFT code's and VASP's mean charges of an element differed by 0.01 e in the median, and by about 0.3 e at most, in perchlorates, where our DFT code's match a calculation with all the electrons."}, "notes": ["Sites are numbered by element in the order of the structure's list, and are given only where an element's atoms differ by 0.05 e or more.", "A Bader charge is not an oxidation state: in a salt it's usually smaller, and in an alloy it also counts how the atoms share the space.", "Our own script averages the atoms' charges, and gives any maximum of the density on a bond between two like atoms of a non-metal or metalloid to those atoms.", "Electrons between the atoms, as in an electride, count as an atom's unless the density has a maximum there.", "The values leave out spin–orbit coupling.", "The remaining notes are on the crystal's structure and ground state.", "r²SCAN can give a metal moments that are too large, or that the real one lacks, and can choose the wrong order."], "caution": "The crystal's structure or ground state is in some doubt; see the notes after the results.", "structure": {"cell": {"a": 2.915, "c": 17.689}, "sites": [["Ti", "1a", 0, 0, 0], ["Ti", "2g", 0, 0, 0.1972], ["Ti", "2g", 0, 0, 0.393], ["Ir", "2h", 0.5, 0.5, 0.1022], ["Ir", "2h", 0.5, 0.5, 0.2936], ["Pd", "1d", 0.5, 0.5, 0.5]], "relaxed_in": "r²SCAN", "starting_structure": "a calculated one from the Alexandria database"}, "values": {"mean_charges_e": {"Ti": 1.49, "Ir": -1.56, "Pd": -1.19}, "charges_of_unlike_sites_e": {"Ti1": 1.52, "Ti2": 1.55, "Ti3": 1.41, "Ir1": -1.54, "Ir2": -1.59}, "mean_basin_volumes_Å3": {"Ti": 9.3, "Ir": 20.8, "Pd": 20.5}}, "ground_state": {"method": "r²SCAN", "program": "our DFT code", "energy_above_hull_meV_per_atom": 25, "magnetic_order": "antiferromagnetic", "kind_of_order_is_decided_in_this_method": false}, "notes_on_the_results": {"notes": ["The remaining notes are on the crystal's structure and ground state.", "The magnetic order is undecided, since the lowest states are too close to rank with confidence."]}, "run_times": {"this_property": ["Our DFT code, r²SCAN single point with Bader charges (20 atoms, 288 k-points, spin-polarised): 86 s on 16 vCPUs (AMD EPYC)."]}}